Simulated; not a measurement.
{"formula": "Sr2Pd3AgAs4", "space_group": "P-4m2", "property": "relaxed structure and formation energy", "method": {"name": "r²SCAN", "program": "dft", "known_error": "On compounds other than oxides and halides in our tests, it missed measured formation enthalpies by 0.06 eV per atom and volumes by 1.6% on average. Its competing phases and elements may have used any of our builds. Put on one zero, their energies agreed within 0.13 meV per atom in nine of ten, but about one magnetic run in fifty ended in another state."}, "notes": ["A learned potential took the relaxation's first steps, and DFT finished it. No distortion of lower symmetry was looked for, except any that an order of spins or orbitals brings, so the crystal may be unstable against one.", "The hull is built from a list of measured and predicted phases of these elements, in the same method. Most of those were relaxed by a learned potential and then loosely by DFT, which in a few left the potential's cell as it was.", "In our tests the cohesive energies of 22 transition metals missed by 0.4 eV per atom on average, and a compound carries its elements' errors in proportion.", "The states at the Fermi level are averaged over about 0.1 eV.", "A label such as Pd1 counts that element's sites, in the structure's order.", "The formation energy is relative to fcc Sr (ferromagnetic in r²SCAN, unlike the real metal; the moments lower that metal by about 8 meV per Sr atom), fcc Pd (ferromagnetic in r²SCAN, unlike the real metal; the moments lower that metal by about 10 meV per Pd atom), fcc Ag and black As (not its usual form).", "Our list of phases has no other structure of this formula, so none was compared."], "structure": {"cell": {"a": 4.459, "c": 10.284}, "sites": [["Sr", "2g", 0, 0.5, 0.2529], ["Pd", "1a", 0, 0, 0], ["Pd", "2g", 0, 0.5, 0.6161], ["Ag", "1b", 0.5, 0.5, 0], ["As", "1c", 0.5, 0.5, 0.5], ["As", "1d", 0, 0, 0.5], ["As", "2g", 0, 0.5, 0.859]], "relaxed_in": "r²SCAN", "before_relaxation": {"source": "a calculated one from the Alexandria database", "space_group": "P-4m2", "cell": {"a": 4.477, "c": 10.449}, "sites": [["Sr", "2g", 0, 0.5, 0.2515], ["Pd", "1a", 0, 0, 0], ["Pd", "2g", 0, 0.5, 0.6188], ["Ag", "1b", 0.5, 0.5, 0], ["As", "1c", 0.5, 0.5, 0.5], ["As", "1d", 0, 0, 0.5], ["As", "2g", 0, 0.5, 0.859]]}}, "values": {"formation_energy_eV_per_atom": -0.763, "energy_above_hull_meV_per_atom": 21, "cohesive_energy_eV_per_atom": 3.79, "band_gap_eV": 0.0, "states_at_fermi_level_per_eV_per_atom": 0.3, "unenhanced_sommerfeld_coefficient_mJ_per_K2_per_mol_of_atoms": 0.7, "density_g_per_cm3": 7.32, "volume_Å3_per_atom": 20.45, "magnetic_order": "none", "dimensions_of_bonding": 3, "is_polar": false, "nearest_neighbours_Å": {"Pd–As": 2.5, "Ag–As": 2.66, "Sr–As": 3.36}, "neighbours": {"Sr": "8 As (4 at 3.36 and 4 at 3.38 Å), 6 Pd at 3.43 Å and 2 Ag at 3.43 Å [1 more As at 4.05 Å]", "Pd1": "4 As at 2.66 Å, 4 Ag at 3.15 Å and 4 Sr at 3.43 Å [PdAs₄ tetrahedron, angles 107 to 114°]", "Pd2": "5 As (1 at 2.50 and 4 at 2.53 Å) [distorted PdAs₅ square pyramid]", "Ag": "4 As at 2.66 Å, 4 Pd at 3.15 Å and 4 Sr at 3.43 Å [AgAs₄ tetrahedron, angles 107 to 114°]", "As1 and As2": "4 Pd at 2.53 Å and 4 Sr at 3.38 Å", "As3": "3 Pd (1 at 2.50 and 2 at 2.66 Å), 2 Ag at 2.66 Å and 4 Sr at 3.36 Å"}, "shortest_distances_of_other_pairs_Å": {"Pd–Pd": 3.96}, "lowest_mixture_of_other_formulas": [{"formula": "Sr2Pd3As3", "space_group": "Immm", "share_of_atoms": 0.509, "formation_energy_eV_per_atom": -0.951, "structure_is_by_analogy": true}, {"formula": "SrPd4As6", "space_group": "C2/c", "share_of_atoms": 0.3, "formation_energy_eV_per_atom": -0.581, "structure_is_by_analogy": true}, {"formula": "SrAgAs", "space_group": "P6_3/mmc", "share_of_atoms": 0.136, "formation_energy_eV_per_atom": -0.923, "structure_is_from": "the Materials Project"}, {"formula": "Ag", "share_of_atoms": 0.054}], "energy_above_that_mixture_meV_per_atom": 21}, "notes_on_the_results": {"notes": ["Through its 8 As, Sr shares faces with 4 Sr and 5 Pd, edges with 4 Sr, 2 Pd and 2 Ag, and corners with 4 Sr, 8 Pd and 4 Ag. Through its 4 As, Pd1 shares edges with 4 Sr and 4 Ag, and corners with 8 Sr and 8 Pd (Pd–As–Pd 114 to 123°). Through its 5 As, Pd2 shares faces with 5 Sr, edges with 4 Pd, and corners with 4 Sr, 6 Pd (Pd–As–Pd 123 to 124°) and 2 Ag. Through its 4 As, Ag shares edges with 4 Sr and 4 Pd, and corners with 8 Sr, 4 Pd and 4 Ag (Ag–As–Ag 114°).", "No lower state came from starting with parallel or opposed spins."]}, "run_times": {"relaxation_and_ground_state": ["The learned potential PET-MAD, first guess at the structure, which DFT may not use (10 atoms): 15 s on 4 vCPUs (AMD EPYC).", "r²SCAN single point, 9 runs (10 atoms): from 13 s (192 k-points, light settings) to 28 s (432 k-points) on 4 vCPUs (AMD EPYC), summing to 2.8 min.", "r²SCAN single point, 3 runs (20 atoms, spin-polarised, light settings): from 20 s (98 k-points) to 31 s (128 k-points) on 16 vCPUs (AMD EPYC), summing to 74 s.", "r²SCAN relaxation (10 atoms, 196 k-points, 4 steps): 11 s on 16 vCPUs (AMD EPYC).", "r²SCAN single point with band energies (10 atoms, 256 k-points, bands at 121 k-points): 16 s on 16 vCPUs (AMD EPYC).", "Together these used 39 vCPU-minutes."]}}